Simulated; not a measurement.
{"formula": "YCoGa5", "space_group": "P4/mmm", "property": "electric field gradients and quadrupole couplings", "method": {"name": "r²SCAN", "program": "dft", "known_error": "In our tests on 74 crystals, 83 quadrupole couplings of various elements lay typically 10% from the measured ones, and within 25% four times in five, though small ones can be far off."}, "notes": ["The gradients are for atoms at rest. Vzz is the tensor's principal value of largest size. A coupling is the size of eQVzz/h, for the isotope's tabulated quadrupole moment Q (Stone, IAEA, INDC(NDS)-0833, 2021). A site's number counts its element's sites in the structure's order."], "caution": "Some of these results are doubtful; see the notes after them.", "values": {"sites": {"Y": {"Vzz_1e21_V_per_m2": -0.41, "asymmetry": 0.0}, "Co": {"Vzz_1e21_V_per_m2": null}, "Ga1": {"Vzz_1e21_V_per_m2": 5.58, "asymmetry": 0.0, "Vzz_axis": "along c", "isotope": "69Ga", "quadrupole_coupling_size_MHz": 23.1, "highest_NQR_line_MHz": 11.5}, "Ga2": {"Vzz_1e21_V_per_m2": 13.0, "asymmetry": 0.47, "Vzz_axis": "at right angles to c", "isotope": "69Ga", "quadrupole_coupling_size_MHz": 53.8, "highest_NQR_line_MHz": 27.9}}}, "structure": {"cell": {"a": 4.186, "c": 6.762}, "sites": [["Y", "1a", 0, 0, 0], ["Co", "1b", 0, 0, 0.5], ["Ga", "1c", 0.5, 0.5, 0], ["Ga", "4i", 0, 0.5, 0.3123]], "relaxed_in": "r²SCAN", "starting_structure": "a calculated one from the Materials Project"}, "ground_state": {"method": "r²SCAN", "program": "dft", "energy_above_hull_meV_per_atom": 0, "magnetic_order": "none"}, "notes_on_the_results": {"notes": ["In 10²¹ V/m², Vzz comes out as −0.44 (asymmetry 0.00) at Co. That isn't given as a value, since it changes much with the k-points.", "By Löwdin's projections, Ga1's p orbital along the axis of Vzz holds 0.62 electrons, and the two across it 0.73 each on average; Ga2's p orbital along the axis of Vzz holds 0.52 electrons, and the two across it 0.78 each on average. These counts move charge from anions to cations, so they compare only between sites with like neighbours, and to about 0.03 electron. They can explain a change of tens of percent in a gradient, but no smaller one.", "At Y, a coarser mesh of k-points may change the gradient by up to a quarter, or by 0.04 × 10²¹ V/m² where it is small."]}, "run_times": {"this_property": ["r²SCAN single point with electric field gradients (7 atoms, 3,200 k-points): 22 s on 16 vCPUs (AMD EPYC).", "r²SCAN single point with electric field gradients (7 atoms, 1,536 k-points): 11 s on 4 vCPUs (AMD EPYC).", "r²SCAN single point (7 atoms, 720 k-points): 21 s on 4 vCPUs (Intel Xeon).", "Together these used 8.0 vCPU-minutes."]}}